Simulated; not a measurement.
{"material": "Hf₃Si₂ on H-terminated diamond(001)", "family": "contacts to diamond", "design": {"semiconductor": "diamond", "face": "(001)", "contact": "Hf3Si2", "termination": "H"}, "name": "Hf₃Si₂ on H-terminated diamond(001)", "semiconductor": "diamond", "semiconductor_face": "(001)", "contact": "Hf3Si2", "contact_structure": "U₃Si₂ type", "contact_space_group": "P4/mbm", "spin": "none, so any magnetic order is left out", "terminating_element": "H", "segregated_element": null, "method": "Periodic cells of alternating semiconductor and contact, each with two interfaces and its own orientation of the contact, which takes the strain. The learned potential PET-MAD chose each cell's endings and arrangement. Our DFT code then relaxed all but the semiconductor's middle in r²SCAN (PAW, 480 eV). A barrier joins r²SCAN's Fermi level to the bulk's HSE06 band edges through the electrostatic potential in that middle, with spin–orbit coupling in the valence edge. It and the interface energy are means of the cell's two interfaces. The interface energy is against the bulk semiconductor and the strained contact, whose strain energy is the learned potential's, at the chemical potentials given, which are in the middle of any range that is left free, and against the pure element for any added atoms. That with no reservoir has each cell at the potentials that favour it least, of those that the two crystals allow. A relaxation has settled once its forces are under 0.12 eV/Å and the next step promises under 0.03 eV, or once they are under 0.35 eV/Å and two steps have gained under 0.03 eV.", "check_against_measurements": {"summary": "This method failed its comparison with measurements on such contacts. Against published hole barriers of 38 contacts on bare or terminated diamond, it was 0.62 eV off (root mean square), and 0.31 eV too high on average. The difference between two contacts or terminations was 0.66 eV off, which ties with the 0.67 eV of predicting none. Compounds and interface energies are unchecked. That comparison came before terminated faces were made to keep their order, and a rerun of most of those cases was no better. The calculated gap is 5.30 eV, against a measured 5.47 (as quoted by Baumann and Nemanich, Journal of Applied Physics 83, 2072, 1998). So these values are this method's, and aren't known to be a real contact's.", "properties": {}}, "notes": ["every interface is clean and at 0 K; the search lets the outer 3 to 4 Å of each crystal mix, which for a reactive metal can take up most or all of the contact, as that may be only 11 Å thick", "the search is short and can miss the lowest arrangement, and the barriers have no image lowering or band bending", "the k-mesh is shifted to leave out the zone's centre, so states at a band's very edge aren't sampled; a negative barrier means that the Fermi level lies in the band, and its size is rough", "VASP supplied the band edges' small steps from the k-mesh to the true extrema, and the spin–orbit shift", "each face has one terminating atom for each of its outer atoms, and the search favoured arrangements that keep that layer on it under the contact"], "caution": "Some of these results are doubtful; see the notes after them.", "electron_barrier_eV": 4.87, "hole_barrier_eV": 0.43, "hse06_band_gap_eV": 5.3, "interface_energy_J_per_m2": 2.28, "interface_energy_with_no_reservoir_J_per_m2": 2.61, "values_are": "means over the cells", "cells_without_a_result": 0, "barrier_standard_error_eV": 0.1, "barrier_standard_error_is": "from the 0.14 eV by which such a contact's cells usually scatter", "chemical_potentials_against_the_elements_eV": {"C": 0.0, "Hf": -0.7, "Si": -1.05}, "cells": [{"contact_face": "(100)", "contact_strains_percent": [1.7, -2.7], "area_angstrom2": 50.7, "formula": "C184H16Hf22Si16", "electron_barrier_eV": 4.89, "hole_barrier_eV": 0.41, "interface_energy_J_per_m2": 2.11, "k_mesh": [4, 4, 1], "largest_force_eV_per_angstrom": 0.323, "relaxation_settled": true, "thickest_mixed_layer_angstrom": 0.0, "contact_atoms": 38, "contact_atoms_over_3.6_angstrom_from_the_semiconductors": 38, "structure_from_the_learned_potential": {"lattice_angstrom": [[5.035, 5.035, 0.0], [-5.035, 5.035, 0.0], [-2.646, -1.432, 39.35]], "species": ["Hf", "Hf", "Si", "Si", "Hf", "Hf", "Hf", "Hf", "Si", "Si", "H", "H", "H", "H", "H", "H", "H", "H", "C", "C", "C", "C", "C", "C", "C", "C", "C", "C", "C", "C", "C", "C", "C", "C", "C", "C", "C", "C", "C", "C", "C", "C", "C", "C", "C", "C", "C", "C", "C", "C", "C", "C", "C", "C", "C", "C", "C", "C", "C", "C", "C", "C", "C", "C", "C", "C", "C", "C", "C", "C", "C", "C", "C", "C", "C", "C", "C", "C", "C", "C", "C", "C", "C", "C", "C", "C", "C", "C", "C", "C", "C", "C", "C", "C", "C", "C", "C", "C", "C", "C", "C", "C", "C", "C", "C", "C", "C", "C", "C", "C", "C", "C", "C", "C", "C", "C", "C", "C", "C", "C", "C", "C", "C", "C", "C", "C", "C", "C", "C", "C", "C", "C", "C", "C", "C", "C", "C", "C", "C", "C", "C", "C", "C", "C", "C", "C", "C", "C", "C", "C", "C", "C", "C", "C", "C", "C", "C", "C", "C", "C", "C", "C", "C", "C", "C", "C", "C", "C", "C", "C", "C", "C", "C", "C", "C", "C", "C", "C", "C", "C", "C", "C", "C", "C", "C", "C", "C", "C", "C", "C", "C", "C", "C", "C", "C", "C", "C", "C", "C", "C", "C", "C", "H", "H", "H", "H", "H", "H", "H", "H", "Si", "Si", "Hf", "Hf", "Hf", "Hf", "Si", "Si", "Hf", "Hf", "Si", "Si", "Hf", "Hf", "Hf", "Hf", "Si", "Si", "Hf", "Hf", "Si", "Si", "Hf", "Hf", "Hf", "Hf", "Si", "Si"], "cartesian_positions_angstrom": [[-2.081, 5.496, -16.222], [0.437, 2.977, -16.218], [-0.186, 7.394, -15.256], [2.332, 4.876, -15.256], [-4.963, 5.132, -14.913], [-2.446, 2.613, -14.911], [-2.552, 7.543, -14.011], [-0.036, 5.026, -14.012], [-2.636, 4.942, -13.58], [-0.119, 2.425, -13.574], [2.522, 6.279, -10.721], [-2.514, 3.811, -10.723], [-0.004, 6.275, -10.717], [-0.006, 3.789, -10.714], [0.009, 8.836, -10.715], [-2.524, 6.266, -10.718], [-0.006, 1.23, -10.717], [2.516, 3.784, -10.714], [2.514, 5.843, -9.719], [-2.516, 4.23, -9.714], [0.001, 4.228, -9.713], [0.0, 9.262, -9.708], [-0.004, 5.841, -9.712], [-0.002, 0.807, -9.709], [-2.521, 5.843, -9.711], [2.514, 4.226, -9.713], [3.772, 3.871, -8.903], [3.772, 6.201, -8.902], [-1.258, 3.87, -8.903], [-3.773, 3.872, -8.901], [-3.778, 6.2, -8.897], [-1.263, 6.2, -8.901], [1.256, 6.2, -8.902], [1.257, 3.868, -8.901], [-1.26, 7.553, -8.091], [-1.258, 2.518, -8.09], [1.258, 2.518, -8.088], [1.26, 7.553, -8.089], [3.775, 5.036, -7.913], [-3.776, 5.036, -7.911], [-1.259, 5.034, -7.912], [1.259, 5.033, -7.912], [-0.001, 7.551, -7.168], [2.517, 2.52, -7.166], [0.001, 2.517, -7.165], [-2.515, 2.518, -7.165], [-5.036, 5.035, -7.064], [-2.518, 5.037, -7.062], [2.517, 5.033, -7.061], [-0.002, 5.034, -7.062], [-0.004, 6.308, -6.227], [-0.001, 1.273, -6.226], [2.518, 3.761, -6.22], [0.001, 8.795, -6.229], [-2.517, 3.762, -6.226], [-0.002, 3.761, -6.226], [-2.516, 6.312, -6.225], [2.516, 6.308, -6.226], [1.256, 6.308, -5.34], [-1.259, 6.311, -5.336], [1.258, 1.271, -5.34], [1.257, 8.798, -5.34], [-1.255, 8.796, -5.339], [1.255, 3.762, -5.338], [-1.259, 3.763, -5.335], [-1.259, 1.272, -5.339], [-1.258, 5.038, -4.454], [-3.776, 5.034, -4.455], [1.258, 5.035, -4.454], [3.777, 5.034, -4.456], [1.259, 2.516, -4.445], [-1.258, 7.554, -4.442], [1.259, 7.553, -4.445], [-1.259, 2.516, -4.444], [0.0, 0.0, -3.561], [0.0, 2.518, -3.561], [-2.518, 2.518, -3.561], [-2.518, 5.036, -3.561], [2.518, 2.518, -3.561], [2.518, 5.036, -3.561], [0.0, 5.036, -3.561], [0.0, 7.553, -3.561], [0.0, 1.259, -2.67], [0.0, 3.777, -2.67], [-2.518, 3.777, -2.67], [-2.518, 6.294, -2.67], [2.518, 3.777, -2.67], [2.518, 6.294, -2.67], [0.0, 6.294, -2.67], [0.0, 8.812, -2.67], [-3.777, 3.777, -1.78], [1.259, 1.259, -1.78], [-1.259, 1.259, -1.78], [-1.259, 3.777, -1.78], [-1.259, 6.294, -1.78], [3.777, 3.777, -1.78], [1.259, 3.777, -1.78], [1.259, 6.294, -1.78], [-3.777, 5.036, -0.89], [1.259, 2.518, -0.89], [-1.259, 2.518, -0.89], [-1.259, 5.036, -0.89], [-1.259, 7.553, -0.89], [3.777, 5.036, -0.89], [1.259, 5.036, -0.89], [1.259, 7.553, -0.89], [-2.518, 2.518, 0.0], [-2.518, 5.036, 0.0], [0.0, 0.0, 0.0], [0.0, 2.518, 0.0], [0.0, 5.036, 0.0], [0.0, 7.553, 0.0], [2.518, 2.518, 0.0], [2.518, 5.036, 0.0], [-2.518, 3.777, 0.89], [-2.518, 6.294, 0.89], [0.0, 1.259, 0.89], [0.0, 3.777, 0.89], [0.0, 6.294, 0.89], [0.0, 8.812, 0.89], [2.518, 3.777, 0.89], [2.518, 6.294, 0.89], [-1.259, 1.259, 1.78], [-1.259, 3.777, 1.78], [-3.777, 3.777, 1.78], [1.259, 1.259, 1.78], [1.259, 3.777, 1.78], [1.259, 6.294, 1.78], [-1.259, 6.294, 1.78], [3.777, 3.777, 1.78], [-1.259, 2.518, 2.67], [-1.259, 5.036, 2.67], [-3.777, 5.036, 2.67], [1.259, 2.518, 2.67], [1.259, 5.036, 2.67], [1.259, 7.553, 2.67], [-1.259, 7.553, 2.67], [3.777, 5.036, 2.67], [0.0, 0.0, 3.561], [0.0, 2.518, 3.561], [-2.518, 2.518, 3.561], [-2.518, 5.036, 3.561], [2.518, 2.518, 3.561], [2.518, 5.036, 3.561], [0.0, 5.036, 3.561], [0.0, 7.553, 3.561], [-2.521, 6.294, 4.446], [2.518, 3.777, 4.445], [-2.517, 3.776, 4.443], [2.518, 6.294, 4.445], [0.0, 3.777, 4.455], [0.0, 1.259, 4.453], [-0.001, 6.295, 4.452], [-0.0, 8.812, 4.454], [1.274, 3.772, 5.34], [-3.766, 6.293, 5.338], [3.764, 6.294, 5.337], [1.271, 6.291, 5.335], [-1.274, 3.774, 5.338], [-1.273, 6.293, 5.337], [3.762, 3.779, 5.338], [-3.762, 3.773, 5.336], [1.273, 2.514, 6.23], [-1.275, 7.554, 6.225], [1.272, 7.549, 6.226], [-3.763, 5.032, 6.226], [-1.278, 5.033, 6.227], [3.762, 5.037, 6.227], [1.27, 5.033, 6.225], [-1.277, 2.516, 6.228], [-5.036, 5.037, 7.066], [-0.002, 7.552, 7.064], [-0.002, 2.518, 7.066], [-0.002, 5.035, 7.064], [-2.518, 7.554, 7.17], [2.515, 5.036, 7.166], [-2.522, 5.036, 7.171], [2.515, 7.549, 7.17], [-0.005, 6.293, 7.917], [-0.003, 8.811, 7.914], [-0.002, 1.261, 7.918], [-0.003, 3.778, 7.918], [2.515, 3.777, 8.093], [2.514, 6.292, 8.095], [-2.523, 6.296, 8.097], [-2.522, 3.774, 8.092], [1.159, 1.251, 8.91], [1.16, 8.811, 8.904], [-1.169, 1.256, 8.904], [-1.171, 3.775, 8.904], [-1.167, 8.809, 8.904], [1.161, 6.301, 8.903], [-1.169, 6.296, 8.907], [1.162, 3.776, 8.909], [0.801, 7.554, 9.717], [-0.814, 2.516, 9.713], [-0.813, 5.033, 9.714], [4.224, 5.032, 9.71], [-4.234, 5.029, 9.72], [0.805, 5.041, 9.71], [-0.812, 7.554, 9.718], [0.802, 2.514, 9.713], [1.239, 7.56, 10.72], [-1.237, 2.514, 10.72], [-1.246, 5.021, 10.718], [3.795, 5.043, 10.716], [1.241, 5.042, 10.713], [-1.248, 7.559, 10.721], [-3.813, 5.029, 10.727], [1.224, 2.512, 10.721], [-1.646, 2.11, 13.558], [-4.163, 4.628, 13.567], [3.309, 4.549, 13.988], [0.792, 7.068, 13.987], [0.675, 1.913, 14.892], [-1.841, 4.43, 14.891], [0.937, 4.693, 15.233], [-1.58, 7.21, 15.233], [2.833, 6.587, 16.204], [0.315, 9.105, 16.206], [-2.826, 5.964, 16.988], [-0.308, 3.446, 16.988], [-0.076, 6.195, 17.359], [2.441, 3.677, 17.359], [-2.582, 3.689, 18.446], [-0.064, 1.172, 18.447], [-0.309, 8.48, 18.807], [2.209, 5.962, 18.807], [-2.207, 6.584, 19.665], [0.31, 4.066, 19.666], [-4.102, 4.687, 20.527], [-1.584, 2.169, 20.528], [0.692, 6.963, 20.89], [3.209, 4.444, 20.889], [-1.818, 4.455, 21.971], [0.7, 1.938, 21.971], [-1.585, 7.203, 22.343], [0.932, 4.686, 22.344]]}, "structure_relaxed_in_r2scan": {"lattice_angstrom": [[5.035, 5.035, 0.0], [-5.035, 5.035, 0.0], [-2.664, -1.43, 39.385]], "species": ["Hf", "Hf", "Si", "Si", "Hf", "Hf", "Hf", "Hf", "Si", "Si", "H", "H", "H", "H", "H", "H", "H", "H", "C", "C", "C", "C", "C", "C", "C", "C", "C", "C", "C", "C", "C", "C", "C", "C", "C", "C", "C", "C", "C", "C", "C", "C", "C", "C", "C", "C", "C", "C", "C", "C", "C", "C", "C", "C", "C", "C", "C", "C", "C", "C", "C", "C", "C", "C", "C", "C", "C", "C", "C", "C", "C", "C", "C", "C", "C", "C", "C", "C", "C", "C", "C", "C", "C", "C", "C", "C", "C", "C", "C", "C", "C", "C", "C", "C", "C", "C", "C", "C", "C", "C", "C", "C", "C", "C", "C", "C", "C", "C", "C", "C", "C", "C", "C", "C", "C", "C", "C", "C", "C", "C", "C", "C", "C", "C", "C", "C", "C", "C", "C", "C", "C", "C", "C", "C", "C", "C", "C", "C", "C", "C", "C", "C", "C", "C", "C", "C", "C", "C", "C", "C", "C", "C", "C", "C", "C", "C", "C", "C", "C", "C", "C", "C", "C", "C", "C", "C", "C", "C", "C", "C", "C", "C", "C", "C", "C", "C", "C", "C", "C", "C", "C", "C", "C", "C", "C", "C", "C", "C", "C", "C", "C", "C", "C", "C", "C", "C", "C", "C", "C", "C", "C", "C", "H", "H", "H", "H", "H", "H", "H", "H", "Si", "Si", "Hf", "Hf", "Hf", "Hf", "Si", "Si", "Hf", "Hf", "Si", "Si", "Hf", "Hf", "Hf", "Hf", "Si", "Si", "Hf", "Hf", "Si", "Si", "Hf", "Hf", "Hf", "Hf", "Si", "Si"], "cartesian_positions_angstrom": [[-2.047, 5.509, -16.227], [0.471, 2.99, -16.225], [-0.171, 7.384, -15.236], [2.346, 4.867, -15.237], [-4.942, 5.131, -14.909], [-2.423, 2.614, -14.91], [-2.568, 7.505, -13.995], [-0.051, 4.988, -13.993], [-2.638, 4.918, -13.585], [-0.121, 2.399, -13.58], [2.516, 6.268, -10.736], [-2.514, 3.801, -10.73], [-0.008, 6.278, -10.726], [-0.003, 3.798, -10.728], [0.004, 8.837, -10.73], [-2.52, 6.258, -10.727], [0.001, 1.236, -10.72], [2.507, 3.805, -10.739], [2.514, 5.849, -9.725], [-2.514, 4.224, -9.722], [-0.002, 4.225, -9.72], [0.001, 9.263, -9.721], [-0.003, 5.848, -9.717], [-0.001, 0.812, -9.713], [-2.522, 5.843, -9.714], [2.516, 4.226, -9.726], [3.776, 3.867, -8.918], [3.772, 6.205, -8.914], [-1.259, 3.864, -8.911], [-3.774, 3.865, -8.916], [-3.778, 6.206, -8.911], [-1.264, 6.206, -8.912], [1.258, 6.205, -8.913], [1.258, 3.865, -8.915], [-1.263, 7.556, -8.112], [-1.26, 2.517, -8.11], [1.256, 2.517, -8.11], [1.261, 7.554, -8.11], [3.772, 5.036, -7.92], [-3.777, 5.034, -7.92], [-1.26, 5.034, -7.92], [1.257, 5.034, -7.92], [-0.002, 7.553, -7.184], [2.514, 2.522, -7.179], [-0.002, 2.517, -7.18], [-2.517, 2.514, -7.18], [-5.038, 5.038, -7.072], [-2.519, 5.034, -7.065], [2.514, 5.039, -7.067], [-0.002, 5.035, -7.069], [-0.002, 6.309, -6.232], [-0.002, 1.273, -6.231], [2.515, 3.766, -6.228], [-0.001, 8.8, -6.236], [-2.518, 3.759, -6.229], [-0.004, 3.762, -6.23], [-2.523, 6.31, -6.231], [2.517, 6.309, -6.225], [1.255, 6.31, -5.341], [-1.262, 6.311, -5.342], [1.255, 1.272, -5.341], [1.256, 8.795, -5.342], [-1.259, 8.801, -5.343], [1.255, 3.761, -5.338], [-1.261, 3.758, -5.337], [-1.258, 1.275, -5.339], [-1.259, 5.036, -4.455], [-3.777, 5.034, -4.455], [1.26, 5.037, -4.455], [3.777, 5.036, -4.454], [1.259, 2.515, -4.445], [-1.259, 7.557, -4.446], [1.26, 7.552, -4.443], [-1.26, 2.515, -4.441], [0.0, 0.0, -3.561], [0.0, 2.518, -3.561], [-2.518, 2.518, -3.561], [-2.518, 5.036, -3.561], [2.518, 2.518, -3.561], [2.518, 5.036, -3.561], [0.0, 5.036, -3.561], [0.0, 7.553, -3.561], [0.0, 1.259, -2.67], [0.0, 3.777, -2.67], [-2.518, 3.777, -2.67], [-2.518, 6.294, -2.67], [2.518, 3.777, -2.67], [2.518, 6.294, -2.67], [0.0, 6.294, -2.67], [0.0, 8.812, -2.67], [-3.777, 3.777, -1.78], [1.259, 1.259, -1.78], [-1.259, 1.259, -1.78], [-1.259, 3.777, -1.78], [-1.259, 6.294, -1.78], [3.777, 3.777, -1.78], [1.259, 3.777, -1.78], [1.259, 6.294, -1.78], [-3.777, 5.036, -0.89], [1.259, 2.518, -0.89], [-1.259, 2.518, -0.89], [-1.259, 5.036, -0.89], [-1.259, 7.553, -0.89], [3.777, 5.036, -0.89], [1.259, 5.036, -0.89], [1.259, 7.553, -0.89], [-2.518, 2.518, 0.0], [-2.518, 5.036, 0.0], [0.0, 0.0, 0.0], [0.0, 2.518, 0.0], [0.0, 5.036, 0.0], [0.0, 7.553, 0.0], [2.518, 2.518, 0.0], [2.518, 5.036, 0.0], [-2.518, 3.777, 0.89], [-2.518, 6.294, 0.89], [0.0, 1.259, 0.89], [0.0, 3.777, 0.89], [0.0, 6.294, 0.89], [0.0, 8.812, 0.89], [2.518, 3.777, 0.89], [2.518, 6.294, 0.89], [-1.259, 1.259, 1.78], [-1.259, 3.777, 1.78], [-3.777, 3.777, 1.78], [1.259, 1.259, 1.78], [1.259, 3.777, 1.78], [1.259, 6.294, 1.78], [-1.259, 6.294, 1.78], [3.777, 3.777, 1.78], [-1.259, 2.518, 2.67], [-1.259, 5.036, 2.67], [-3.777, 5.036, 2.67], [1.259, 2.518, 2.67], [1.259, 5.036, 2.67], [1.259, 7.553, 2.67], [-1.259, 7.553, 2.67], [3.777, 5.036, 2.67], [0.0, 0.0, 3.561], [0.0, 2.518, 3.561], [-2.518, 2.518, 3.561], [-2.518, 5.036, 3.561], [2.518, 2.518, 3.561], [2.518, 5.036, 3.561], [0.0, 5.036, 3.561], [0.0, 7.553, 3.561], [-2.516, 6.294, 4.44], [2.519, 3.776, 4.441], [-2.513, 3.777, 4.443], [2.523, 6.295, 4.444], [0.004, 3.777, 4.455], [0.002, 1.259, 4.457], [-0.004, 6.295, 4.455], [-0.0, 8.812, 4.455], [1.278, 3.775, 5.34], [-3.756, 6.297, 5.342], [3.764, 6.289, 5.346], [1.274, 6.294, 5.337], [-1.271, 3.77, 5.342], [-1.277, 6.288, 5.342], [3.76, 3.77, 5.342], [-3.758, 3.781, 5.339], [1.274, 2.52, 6.233], [-1.273, 7.546, 6.233], [1.268, 7.555, 6.229], [-3.761, 5.038, 6.232], [-1.274, 5.03, 6.232], [3.762, 5.029, 6.234], [1.272, 5.035, 6.229], [-1.276, 2.513, 6.235], [-5.034, 5.034, 7.068], [-0.002, 7.547, 7.073], [-0.0, 2.516, 7.066], [-0.001, 5.032, 7.067], [-2.517, 7.552, 7.183], [2.515, 5.035, 7.179], [-2.517, 5.034, 7.181], [2.512, 7.552, 7.181], [-0.006, 6.288, 7.921], [-0.002, 8.809, 7.918], [-0.005, 1.258, 7.916], [-0.005, 3.775, 7.918], [2.514, 3.779, 8.108], [2.513, 6.292, 8.107], [-2.523, 6.292, 8.108], [-2.526, 3.775, 8.106], [1.164, 1.252, 8.913], [1.166, 8.81, 8.916], [-1.175, 1.259, 8.912], [-1.178, 3.771, 8.91], [-1.173, 8.812, 8.914], [1.165, 6.293, 8.916], [-1.177, 6.294, 8.916], [1.165, 3.772, 8.912], [0.807, 7.552, 9.729], [-0.821, 2.517, 9.725], [-0.818, 5.031, 9.721], [4.225, 5.036, 9.724], [-4.226, 5.031, 9.73], [0.805, 5.031, 9.722], [-0.816, 7.553, 9.728], [0.799, 2.512, 9.72], [1.234, 7.557, 10.74], [-1.246, 2.516, 10.732], [-1.244, 5.029, 10.729], [3.812, 5.039, 10.74], [1.229, 5.034, 10.733], [-1.237, 7.553, 10.74], [-3.805, 5.032, 10.738], [1.218, 2.507, 10.732], [-1.636, 2.119, 13.556], [-4.153, 4.638, 13.559], [3.33, 4.568, 13.968], [0.812, 7.086, 13.964], [0.668, 1.905, 14.883], [-1.85, 4.422, 14.884], [0.932, 4.688, 15.21], [-1.585, 7.205, 15.21], [2.808, 6.563, 16.2], [0.291, 9.081, 16.201], [-2.837, 5.954, 16.996], [-0.319, 3.436, 16.996], [-0.094, 6.179, 17.348], [2.423, 3.661, 17.348], [-2.592, 3.68, 18.459], [-0.074, 1.163, 18.46], [-0.327, 8.464, 18.813], [2.191, 5.946, 18.813], [-2.21, 6.58, 19.679], [0.307, 4.062, 19.679], [-4.094, 4.697, 20.546], [-1.576, 2.179, 20.546], [0.69, 6.962, 20.9], [3.207, 4.444, 20.899], [-1.808, 4.464, 22.01], [0.709, 1.947, 22.01], [-1.584, 7.207, 22.363], [0.934, 4.689, 22.363]]}}, {"contact_face": "(001)", "contact_strains_percent": [1.7, 1.7], "area_angstrom2": 50.7, "formula": "C184H16Hf26Si20", "electron_barrier_eV": 4.85, "hole_barrier_eV": 0.44, "interface_energy_J_per_m2": 2.44, "k_mesh": [4, 4, 1], "largest_force_eV_per_angstrom": 0.271, "relaxation_settled": true, "thickest_mixed_layer_angstrom": 0.0, "contact_atoms": 46, "contact_atoms_over_3.6_angstrom_from_the_semiconductors": 46, "structure_from_the_learned_potential": {"lattice_angstrom": [[5.035, 5.035, 0.0], [-5.035, 5.035, 0.0], [2.856, 0.183, 41.54]], "species": ["Hf", "Hf", "Hf", "Hf", "Hf", "Hf", "Si", "Si", "Si", "Si", "H", "H", "H", "H", "H", "H", "H", "H", "C", "C", "C", "C", "C", "C", "C", "C", "C", "C", "C", "C", "C", "C", "C", "C", "C", "C", "C", "C", "C", "C", "C", "C", "C", "C", "C", "C", "C", "C", "C", "C", "C", "C", "C", "C", "C", "C", "C", "C", "C", "C", "C", "C", "C", "C", "C", "C", "C", "C", "C", "C", "C", "C", "C", "C", "C", "C", "C", "C", "C", "C", "C", "C", "C", "C", "C", "C", "C", "C", "C", "C", "C", "C", "C", "C", "C", "C", "C", "C", "C", "C", "C", "C", "C", "C", "C", "C", "C", "C", "C", "C", "C", "C", "C", "C", "C", "C", "C", "C", "C", "C", "C", "C", "C", "C", "C", "C", "C", "C", "C", "C", "C", "C", "C", "C", "C", "C", "C", "C", "C", "C", "C", "C", "C", "C", "C", "C", "C", "C", "C", "C", "C", "C", "C", "C", "C", "C", "C", "C", "C", "C", "C", "C", "C", "C", "C", "C", "C", "C", "C", "C", "C", "C", "C", "C", "C", "C", "C", "C", "C", "C", "C", "C", "C", "C", "C", "C", "C", "C", "C", "C", "C", "C", "C", "C", "C", "C", "C", "C", "C", "C", "C", "C", "H", "H", "H", "H", "H", "H", "H", "H", "Si", "Si", "Si", "Si", "Hf", "Hf", "Hf", "Hf", "Hf", "Hf", "Si", "Si", "Si", "Si", "Hf", "Hf", "Hf", "Hf", "Hf", "Hf", "Si", "Si", "Si", "Si", "Hf", "Hf", "Hf", "Hf", "Hf", "Hf", "Si", "Si", "Si", "Si", "Hf", "Hf"], "cartesian_positions_angstrom": [[-0.049, 4.07, -15.326], [-1.798, 7.36, -15.326], [1.698, 7.36, -15.326], [-0.049, 0.577, -15.32], [-2.564, 4.84, -13.562], [2.464, 4.838, -13.56], [-0.05, 6.126, -13.518], [-1.28, 2.326, -13.514], [1.184, 2.325, -13.514], [-0.051, 8.591, -13.514], [0.003, 6.263, -10.717], [-0.016, 3.799, -10.716], [-0.016, 1.236, -10.711], [2.516, 3.773, -10.713], [-2.515, 6.286, -10.713], [2.513, 6.298, -10.708], [-2.524, 3.773, -10.716], [-0.009, 8.823, -10.704], [-0.003, 5.847, -9.708], [-2.521, 5.843, -9.71], [-0.006, 4.226, -9.712], [-0.003, 0.804, -9.708], [2.517, 5.847, -9.71], [2.516, 4.228, -9.712], [-2.525, 4.226, -9.715], [-0.006, 9.261, -9.703], [3.776, 6.197, -8.898], [-3.779, 6.195, -8.899], [-1.263, 6.201, -8.898], [3.773, 3.867, -8.897], [1.256, 6.203, -8.902], [-3.782, 3.87, -8.898], [1.257, 3.868, -8.902], [-1.267, 3.867, -8.903], [-1.264, 7.551, -8.091], [1.259, 2.513, -8.094], [1.256, 7.552, -8.091], [-1.263, 2.514, -8.09], [3.773, 5.032, -7.907], [-3.779, 5.037, -7.907], [1.258, 5.033, -7.914], [-1.268, 5.034, -7.909], [2.515, 7.552, -7.167], [-0.002, 7.551, -7.168], [2.516, 2.516, -7.168], [-0.002, 2.515, -7.171], [-0.003, 5.039, -7.069], [2.512, 5.034, -7.064], [-5.04, 5.035, -7.061], [-2.524, 5.033, -7.056], [2.514, 6.308, -6.226], [2.517, 3.761, -6.225], [-0.006, 8.795, -6.223], [-2.522, 3.758, -6.222], [-0.001, 1.274, -6.224], [-0.005, 6.307, -6.227], [-2.52, 6.309, -6.224], [-0.002, 3.763, -6.234], [1.254, 6.309, -5.338], [-1.263, 8.799, -5.333], [-1.264, 1.273, -5.337], [-1.26, 6.314, -5.334], [1.254, 3.761, -5.339], [-1.258, 3.759, -5.339], [1.254, 8.796, -5.332], [1.256, 1.275, -5.334], [3.777, 5.036, -4.454], [-3.776, 5.037, -4.453], [-1.261, 5.037, -4.456], [1.261, 5.036, -4.456], [-1.259, 7.557, -4.441], [-1.257, 2.516, -4.442], [1.259, 2.518, -4.442], [1.258, 7.55, -4.441], [0.0, 0.0, -3.561], [0.0, 2.518, -3.561], [-2.518, 2.518, -3.561], [-2.518, 5.036, -3.561], [2.518, 2.518, -3.561], [2.518, 5.036, -3.561], [0.0, 5.036, -3.561], [0.0, 7.553, -3.561], [0.0, 1.259, -2.67], [0.0, 3.777, -2.67], [-2.518, 3.777, -2.67], [-2.518, 6.294, -2.67], [2.518, 3.777, -2.67], [2.518, 6.294, -2.67], [0.0, 6.294, -2.67], [0.0, 8.812, -2.67], [-3.777, 3.777, -1.78], [1.259, 1.259, -1.78], [-1.259, 1.259, -1.78], [-1.259, 3.777, -1.78], [-1.259, 6.294, -1.78], [3.777, 3.777, -1.78], [1.259, 3.777, -1.78], [1.259, 6.294, -1.78], [-3.777, 5.036, -0.89], [1.259, 2.518, -0.89], [-1.259, 2.518, -0.89], [-1.259, 5.036, -0.89], [-1.259, 7.553, -0.89], [3.777, 5.036, -0.89], [1.259, 5.036, -0.89], [1.259, 7.553, -0.89], [-2.518, 2.518, 0.0], [-2.518, 5.036, 0.0], [0.0, 0.0, 0.0], [0.0, 2.518, 0.0], [0.0, 5.036, 0.0], [0.0, 7.553, 0.0], [2.518, 2.518, 0.0], [2.518, 5.036, 0.0], [-2.518, 3.777, 0.89], [-2.518, 6.294, 0.89], [0.0, 1.259, 0.89], [0.0, 3.777, 0.89], [0.0, 6.294, 0.89], [0.0, 8.812, 0.89], [2.518, 3.777, 0.89], [2.518, 6.294, 0.89], [-1.259, 1.259, 1.78], [-1.259, 3.777, 1.78], [-3.777, 3.777, 1.78], [1.259, 1.259, 1.78], [1.259, 3.777, 1.78], [1.259, 6.294, 1.78], [-1.259, 6.294, 1.78], [3.777, 3.777, 1.78], [-1.259, 2.518, 2.67], [-1.259, 5.036, 2.67], [-3.777, 5.036, 2.67], [1.259, 2.518, 2.67], [1.259, 5.036, 2.67], [1.259, 7.553, 2.67], [-1.259, 7.553, 2.67], [3.777, 5.036, 2.67], [0.0, 0.0, 3.561], [0.0, 2.518, 3.561], [-2.518, 2.518, 3.561], [-2.518, 5.036, 3.561], [2.518, 2.518, 3.561], [2.518, 5.036, 3.561], [0.0, 5.036, 3.561], [0.0, 7.553, 3.561], [2.516, 6.293, 4.441], [-2.523, 6.295, 4.445], [-2.515, 3.777, 4.444], [2.518, 3.777, 4.443], [0.003, 3.779, 4.453], [0.001, 6.296, 4.455], [-0.004, 1.256, 4.449], [0.0, 8.812, 4.446], [1.274, 6.293, 5.336], [3.76, 6.294, 5.333], [-3.766, 3.775, 5.332], [-3.771, 6.296, 5.338], [-1.274, 6.295, 5.335], [-1.269, 3.78, 5.335], [1.275, 3.776, 5.334], [3.767, 3.777, 5.333], [1.277, 7.554, 6.222], [1.271, 5.035, 6.223], [-3.767, 5.034, 6.221], [1.269, 2.519, 6.226], [-1.271, 5.035, 6.225], [-1.272, 2.517, 6.223], [-1.273, 7.556, 6.225], [3.756, 5.035, 6.219], [-0.001, 2.516, 7.062], [0.002, 5.034, 7.064], [0.003, 7.552, 7.059], [5.033, 5.036, 7.059], [2.516, 5.037, 7.167], [2.515, 7.555, 7.165], [2.513, 2.522, 7.163], [-2.523, 5.035, 7.163], [-0.003, 3.774, 7.91], [0.003, 1.261, 7.912], [0.003, 6.294, 7.909], [-0.001, 8.813, 7.909], [-2.518, 6.298, 8.087], [2.52, 6.295, 8.094], [-2.524, 3.775, 8.089], [2.515, 3.776, 8.087], [1.165, 3.777, 8.9], [1.168, 1.265, 8.899], [-1.164, 6.296, 8.896], [-1.17, 8.81, 8.894], [-1.169, 3.774, 8.902], [-1.163, 1.259, 8.9], [1.165, 6.297, 8.906], [1.161, 8.809, 8.898], [0.801, 5.035, 9.709], [0.805, 2.516, 9.709], [-0.812, 5.037, 9.708], [4.222, 5.034, 9.704], [-0.812, 2.514, 9.716], [-4.232, 5.035, 9.7], [-0.816, 7.558, 9.711], [0.804, 7.56, 9.718], [1.255, 5.044, 10.71], [1.236, 2.51, 10.713], [-1.262, 5.038, 10.707], [3.773, 5.036, 10.702], [-3.779, 5.042, 10.702], [-1.229, 2.508, 10.726], [-1.233, 7.564, 10.721], [1.231, 7.573, 10.722], [-2.235, 3.742, 13.519], [2.801, 6.309, 13.522], [1.57, 2.506, 13.522], [-0.999, 7.542, 13.524], [0.286, 5.026, 13.559], [-4.75, 5.017, 13.559], [-0.487, 2.508, 15.329], [-2.231, 5.797, 15.334], [1.058, 7.543, 15.334], [2.804, 4.251, 15.335], [-0.992, 7.54, 17.147], [-2.231, 3.744, 17.146], [1.564, 2.506, 17.146], [2.805, 6.302, 17.147], [0.285, 5.023, 17.148], [-4.751, 5.023, 17.148], [-0.486, 2.507, 18.962], [1.06, 7.543, 18.962], [-2.231, 5.796, 18.962], [2.804, 4.25, 18.962], [-0.989, 7.541, 20.774], [-2.231, 3.747, 20.774], [1.565, 2.507, 20.774], [2.805, 6.3, 20.775], [0.286, 5.024, 20.774], [-4.75, 5.023, 20.774], [-0.485, 2.508, 22.586], [1.06, 7.544, 22.586], [-2.23, 5.796, 22.586], [2.805, 4.25, 22.587], [-0.992, 7.54, 24.4], [-2.23, 3.745, 24.401], [1.569, 2.506, 24.401], [2.806, 6.304, 24.399], [0.287, 5.024, 24.405], [-4.749, 5.024, 24.405]]}, "structure_relaxed_in_r2scan": {"lattice_angstrom": [[5.035, 5.035, 0.0], [-5.035, 5.035, 0.0], [2.848, 0.186, 41.485]], "species": ["Hf", "Hf", "Hf", "Hf", "Hf", "Hf", "Si", "Si", "Si", "Si", "H", "H", "H", "H", "H", "H", "H", "H", "C", "C", "C", "C", "C", "C", "C", "C", "C", "C", "C", "C", "C", "C", "C", "C", "C", "C", "C", "C", "C", "C", "C", "C", "C", "C", "C", "C", "C", "C", "C", "C", "C", "C", "C", "C", "C", "C", "C", "C", "C", "C", "C", "C", "C", "C", "C", "C", "C", "C", "C", "C", "C", "C", "C", "C", "C", "C", "C", "C", "C", "C", "C", "C", "C", "C", "C", "C", "C", "C", "C", "C", "C", "C", "C", "C", "C", "C", "C", "C", "C", "C", "C", "C", "C", "C", "C", "C", "C", "C", "C", "C", "C", "C", "C", "C", "C", "C", "C", "C", "C", "C", "C", "C", "C", "C", "C", "C", "C", "C", "C", "C", "C", "C", "C", "C", "C", "C", "C", "C", "C", "C", "C", "C", "C", "C", "C", "C", "C", "C", "C", "C", "C", "C", "C", "C", "C", "C", "C", "C", "C", "C", "C", "C", "C", "C", "C", "C", "C", "C", "C", "C", "C", "C", "C", "C", "C", "C", "C", "C", "C", "C", "C", "C", "C", "C", "C", "C", "C", "C", "C", "C", "C", "C", "C", "C", "C", "C", "C", "C", "C", "C", "C", "C", "H", "H", "H", "H", "H", "H", "H", "H", "Si", "Si", "Si", "Si", "Hf", "Hf", "Hf", "Hf", "Hf", "Hf", "Si", "Si", "Si", "Si", "Hf", "Hf", "Hf", "Hf", "Hf", "Hf", "Si", "Si", "Si", "Si", "Hf", "Hf", "Hf", "Hf", "Hf", "Hf", "Si", "Si", "Si", "Si", "Hf", "Hf"], "cartesian_positions_angstrom": [[-0.045, 4.07, -15.348], [-1.806, 7.356, -15.349], [1.717, 7.356, -15.349], [-0.045, 0.572, -15.344], [-2.56, 4.837, -13.622], [2.471, 4.837, -13.622], [-0.045, 6.158, -13.567], [-1.246, 2.323, -13.539], [1.158, 2.323, -13.539], [-0.045, 8.553, -13.565], [0.006, 6.27, -10.718], [0.007, 3.815, -10.732], [0.003, 1.226, -10.727], [2.518, 3.785, -10.726], [-2.51, 6.285, -10.723], [2.522, 6.286, -10.726], [-2.505, 3.788, -10.725], [0.006, 8.835, -10.72], [0.005, 5.845, -9.71], [-2.51, 5.85, -9.715], [0.009, 4.232, -9.72], [0.004, 0.81, -9.716], [2.52, 5.851, -9.718], [2.523, 4.229, -9.719], [-2.507, 4.229, -9.717], [0.004, 9.259, -9.711], [3.78, 6.207, -8.91], [-3.771, 6.206, -8.908], [-1.252, 6.206, -8.906], [3.78, 3.87, -8.906], [1.264, 6.202, -8.906], [-3.769, 3.869, -8.91], [1.263, 3.872, -8.91], [-1.248, 3.87, -8.91], [-1.256, 7.556, -8.101], [1.261, 2.52, -8.104], [1.267, 7.555, -8.102], [-1.254, 2.52, -8.102], [3.778, 5.04, -7.914], [-3.769, 5.036, -7.916], [1.266, 5.038, -7.913], [-1.251, 5.037, -7.914], [2.524, 7.556, -7.173], [0.004, 7.551, -7.175], [2.52, 2.518, -7.175], [0.005, 2.519, -7.172], [0.009, 5.033, -7.064], [2.523, 5.037, -7.062], [-5.028, 5.036, -7.07], [-2.512, 5.037, -7.07], [2.52, 6.309, -6.228], [2.52, 3.762, -6.229], [0.006, 8.8, -6.231], [-2.511, 3.768, -6.23], [0.002, 1.27, -6.229], [0.005, 6.307, -6.227], [-2.514, 6.307, -6.229], [0.003, 3.763, -6.223], [1.263, 6.311, -5.339], [-1.255, 8.794, -5.342], [-1.256, 1.275, -5.34], [-1.255, 6.31, -5.34], [1.264, 3.759, -5.338], [-1.258, 3.761, -5.338], [1.266, 8.797, -5.342], [1.262, 1.274, -5.343], [3.776, 5.034, -4.456], [-3.777, 5.036, -4.455], [-1.258, 5.035, -4.455], [1.257, 5.035, -4.455], [-1.259, 7.552, -4.442], [-1.259, 2.518, -4.443], [1.259, 2.516, -4.443], [1.258, 7.554, -4.443], [0.0, 0.0, -3.561], [0.0, 2.518, -3.561], [-2.518, 2.518, -3.561], [-2.518, 5.036, -3.561], [2.518, 2.518, -3.561], [2.518, 5.036, -3.561], [0.0, 5.036, -3.561], [0.0, 7.553, -3.561], [0.0, 1.259, -2.67], [0.0, 3.777, -2.67], [-2.518, 3.777, -2.67], [-2.518, 6.294, -2.67], [2.518, 3.777, -2.67], [2.518, 6.294, -2.67], [0.0, 6.294, -2.67], [0.0, 8.812, -2.67], [-3.777, 3.777, -1.78], [1.259, 1.259, -1.78], [-1.259, 1.259, -1.78], [-1.259, 3.777, -1.78], [-1.259, 6.294, -1.78], [3.777, 3.777, -1.78], [1.259, 3.777, -1.78], [1.259, 6.294, -1.78], [-3.777, 5.036, -0.89], [1.259, 2.518, -0.89], [-1.259, 2.518, -0.89], [-1.259, 5.036, -0.89], [-1.259, 7.553, -0.89], [3.777, 5.036, -0.89], [1.259, 5.036, -0.89], [1.259, 7.553, -0.89], [-2.518, 2.518, 0.0], [-2.518, 5.036, 0.0], [0.0, 0.0, 0.0], [0.0, 2.518, 0.0], [0.0, 5.036, 0.0], [0.0, 7.553, 0.0], [2.518, 2.518, 0.0], [2.518, 5.036, 0.0], [-2.518, 3.777, 0.89], [-2.518, 6.294, 0.89], [0.0, 1.259, 0.89], [0.0, 3.777, 0.89], [0.0, 6.294, 0.89], [0.0, 8.812, 0.89], [2.518, 3.777, 0.89], [2.518, 6.294, 0.89], [-1.259, 1.259, 1.78], [-1.259, 3.777, 1.78], [-3.777, 3.777, 1.78], [1.259, 1.259, 1.78], [1.259, 3.777, 1.78], [1.259, 6.294, 1.78], [-1.259, 6.294, 1.78], [3.777, 3.777, 1.78], [-1.259, 2.518, 2.67], [-1.259, 5.036, 2.67], [-3.777, 5.036, 2.67], [1.259, 2.518, 2.67], [1.259, 5.036, 2.67], [1.259, 7.553, 2.67], [-1.259, 7.553, 2.67], [3.777, 5.036, 2.67], [0.0, 0.0, 3.561], [0.0, 2.518, 3.561], [-2.518, 2.518, 3.561], [-2.518, 5.036, 3.561], [2.518, 2.518, 3.561], [2.518, 5.036, 3.561], [0.0, 5.036, 3.561], [0.0, 7.553, 3.561], [2.52, 6.295, 4.444], [-2.518, 6.296, 4.443], [-2.519, 3.776, 4.443], [2.519, 3.776, 4.445], [-0.001, 3.777, 4.45], [-0.0, 6.292, 4.452], [0.002, 1.259, 4.455], [0.001, 8.813, 4.453], [1.274, 6.297, 5.338], [3.764, 6.294, 5.341], [-3.762, 3.775, 5.338], [-3.759, 6.296, 5.34], [-1.274, 6.297, 5.337], [-1.274, 3.778, 5.336], [1.271, 3.775, 5.337], [3.764, 3.772, 5.339], [1.272, 7.553, 6.227], [1.273, 5.035, 6.222], [-3.759, 5.034, 6.227], [1.275, 2.519, 6.227], [-1.272, 5.039, 6.226], [-1.275, 2.521, 6.227], [-1.274, 7.551, 6.231], [3.762, 5.033, 6.23], [-0.0, 2.514, 7.062], [0.0, 5.037, 7.062], [0.001, 7.554, 7.066], [5.036, 5.036, 7.063], [2.513, 5.032, 7.171], [2.518, 7.551, 7.173], [2.518, 2.514, 7.174], [-2.514, 5.034, 7.174], [-0.003, 3.776, 7.912], [-0.001, 1.254, 7.914], [-0.002, 6.293, 7.914], [-0.002, 8.814, 7.912], [-2.514, 6.29, 8.098], [2.517, 6.29, 8.1], [-2.519, 3.776, 8.1], [2.52, 3.777, 8.096], [1.171, 3.774, 8.903], [1.172, 1.254, 8.906], [-1.168, 6.298, 8.909], [-1.171, 8.807, 8.907], [-1.17, 3.773, 8.906], [-1.168, 1.258, 8.908], [1.166, 6.294, 8.909], [1.168, 8.806, 8.909], [0.81, 5.033, 9.713], [0.811, 2.516, 9.706], [-0.813, 5.034, 9.712], [4.223, 5.031, 9.716], [-0.809, 2.516, 9.714], [-4.225, 5.033, 9.713], [-0.817, 7.552, 9.72], [0.8, 7.549, 9.718], [1.253, 5.03, 10.721], [1.231, 2.517, 10.716], [-1.244, 5.032, 10.72], [3.787, 5.034, 10.723], [-3.782, 5.034, 10.721], [-1.237, 2.519, 10.72], [-1.244, 7.546, 10.727], [1.221, 7.543, 10.73], [-2.235, 3.708, 13.564], [2.8, 6.34, 13.564], [1.607, 2.506, 13.588], [-1.034, 7.542, 13.592], [0.288, 5.027, 13.646], [-4.748, 5.022, 13.647], [-0.483, 2.507, 15.37], [-2.232, 5.781, 15.375], [1.054, 7.542, 15.374], [2.804, 4.267, 15.375], [-0.985, 7.542, 17.181], [-2.231, 3.754, 17.186], [1.555, 2.506, 17.179], [2.804, 6.294, 17.186], [0.286, 5.024, 17.208], [-4.75, 5.024, 17.208], [-0.492, 2.506, 18.98], [1.065, 7.542, 18.98], [-2.232, 5.804, 18.98], [2.803, 4.244, 18.98], [-0.984, 7.542, 20.756], [-2.232, 3.754, 20.755], [1.555, 2.506, 20.757], [2.804, 6.294, 20.755], [0.286, 5.024, 20.756], [-4.75, 5.024, 20.756], [-0.494, 2.507, 22.533], [1.066, 7.542, 22.532], [-2.232, 5.802, 22.531], [2.804, 4.245, 22.532], [-0.985, 7.541, 24.326], [-2.232, 3.754, 24.332], [1.556, 2.506, 24.326], [2.803, 6.295, 24.331], [0.286, 5.024, 24.303], [-4.75, 5.024, 24.304]]}}], "notes_on_the_results": {"notes": ["at hole barriers under 0.59 eV the Fermi level is inside r²SCAN's own valence band, whose holes may hold the barrier up", "the search could add or remove atoms at the chemical potentials given, as if from a reservoir, and the interface energy includes what that gained; had the two crystals been their only source, with pure elements left over, the same cells would give 2.61 J/m², or less if those elements reacted in turn"]}, "run_times": ["structure search with the learned potential PET-MAD, 2 runs (238 to 246 atoms): 1,744 to 1,815 s each on 16 vCPUs (AMD EPYC).", "r²SCAN relaxation in our DFT code, 2 runs (238 to 246 atoms): 207 to 378 s each on 16 vCPUs (AMD EPYC, Intel Xeon).", "r²SCAN single point in our DFT code, 2 runs (238 to 246 atoms): 523 to 875 s each on 16 vCPUs (AMD EPYC)."]}